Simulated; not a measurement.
{"material": "Ti(0001) on TiSi(210) (FeB structure)", "family": "metal films on ceramics with which they would react", "design": {"metal": "Ti(0001)", "substrate": "TiSi(210)"}, "interface": "Ti(0001) on TiSi(210) (FeB structure)", "metal_structure": "hcp", "model": "A clean film on a clean face, at 0 K. It is strained to a common cell with at least six of its atoms to a layer, and never to a smaller one or a multiple of that, even where the two lattices match, so it usually meets the face at many different sites. The work of adhesion is the work to part them, or twice the metal's surface energy if that is less. The contact angle follows from it by the Young–Dupré equation.", "method": "r²SCAN+rVV10 with PAW at 450 eV, in the DFT code. The learned potential PET-MAD searched for the face's reconstruction and the film's placing, and DFT relaxed the lowest that it found, with the ceramic's lower half held and the film's outer layers rigid. There is no dipole correction. Each material's crystal and surface energy, and an insulator's band edges, were calculated once beforehand, and aren't among this design's timed runs.", "check_against_measurements": {"summary": "This method failed its check. On 45 pairs that would react, changes in the work of adhesion were 1.3 J/m² from those of liquid drops, mostly read at second hand, where 0.45 was allowed and predicting none gives 0.94. Under half of the large changes had the right sign. The drops' works were divided by 0.78, for temperature. A real drop lies on the products of its reaction, while this film lies on the unreacted crystal. The angle was not scored, and the height and any barrier are unchecked.", "properties": {}}, "known_limit": "The work to part is the strained film's, while the metal's surface energy is the unstrained one. The contact angle, the cap on the work of adhesion and any interface energy therefore mix the two, and may be biased where the strain changes the film's area by over 5%, as it does in this cell. The size of that bias wasn't calculated.", "work_of_adhesion_J_per_m2": 3.89, "work_to_part_J_per_m2": 3.89, "work_to_part_before_sides_relax_J_per_m2": 4.3, "work_to_part_by_PET_MAD_J_per_m2": 3.6, "given_back_as_sides_relax_J_per_m2": {"film": 0.22, "ceramic": 0.2}, "contact_angle_degrees": 52, "metal_surface_energy_J_per_m2": 2.4, "ceramic_surface_energy_mean_of_both_faces_J_per_m2": 1.82, "first_layer_above_highest_ceramic_atom_angstrom": 1.9, "first_layer_to_nearest_ceramic_atom": {"Ti–Si": {"least_angstrom": 2.49, "mean_angstrom": 2.66, "film_atoms": 14, "film_atoms_near_the_least": 12, "near_means_within_angstrom": 0.35}, "Ti–Ti": {"least_angstrom": 2.65, "mean_angstrom": 2.92, "film_atoms": 14, "film_atoms_near_the_least": 9, "near_means_within_angstrom": 0.35}}, "in_the_top_angstrom_of_a_cell_of_the_bare_face": "4 Si and 4 Ti", "area_angstrom2": 97.0, "film_principal_strains": [-0.0177, -0.0501], "angle_as_laid_between_film_shortest_in_plane_bond_and_face_shortest_repeat_degrees": 29.2, "k_mesh": [5, 2, 1], "crystals": ["TiSi is indexed in Pnma, with a = 6.490 Å, b = 3.627 Å, c = 4.982 Å, as DFT relaxed it. It started from the Materials Project's entry mp-7092, which PET-MAD relaxed first."], "structure_relaxed_by_PET_MAD": {"cell_angstrom": [[0.0, 4.982, 0.0], [-19.469, 0.0, 0.0], [0.0, 0.0, 28.432]], "elements": ["Si", "Si", "Si", "Si", "Ti", "Ti", "Ti", "Ti", "Ti", "Ti", "Ti", "Ti", "Si", "Si", "Si", "Si", "Si", "Si", "Si", "Si", "Ti", "Ti", "Ti", "Ti", "Ti", "Ti", "Ti", "Ti", "Si", "Si", "Si", "Si", "Si", "Si", "Si", "Si", "Ti", "Ti", "Ti", "Ti", "Ti", "Ti", "Ti", "Ti", "Si", "Si", "Si", "Si", "Si", "Si", "Si", "Si", "Ti", "Ti", "Ti", "Ti", "Ti", "Ti", "Ti", "Ti", "Si", "Si", "Si", "Si", "Ti", "Ti", "Ti", "Ti", "Ti", "Ti", "Ti", "Ti", "Ti", "Ti", "Ti", "Ti", "Ti", "Ti", "Ti", "Ti", "Ti", "Ti", "Ti", "Ti", "Ti", "Ti", "Ti", "Ti", "Ti", "Ti", "Ti", "Ti", "Ti", "Ti", "Ti", "Ti", "Ti", "Ti", "Ti", "Ti", "Ti", "Ti", "Ti", "Ti", "Ti", "Ti", "Ti", "Ti", "Ti", "Ti", "Ti", "Ti", "Ti", "Ti", "Ti", "Ti", "Ti", "Ti", "Ti", "Ti"], "positions_angstrom": [[-8.055, 0.749, 5.5], [-17.789, 0.749, 5.5], [-3.188, 1.74, 5.5], [-12.922, 1.74, 5.5], [-5.55, 0.601, 5.908], [-15.284, 0.601, 5.908], [-0.683, 1.888, 5.908], [-10.418, 1.888, 5.908], [-7.527, 3.137, 6.324], [-17.261, 3.137, 6.324], [-2.659, 4.334, 6.324], [-12.394, 4.334, 6.324], [-0.09, 4.316, 6.177], [-9.824, 4.316, 6.177], [-4.957, 3.154, 6.176], [-14.692, 3.154, 6.176], [-1.02, 0.675, 8.049], [-10.755, 0.675, 8.049], [-5.888, 1.815, 8.049], [-15.622, 1.815, 8.049], [-3.328, 1.853, 8.169], [-13.062, 1.853, 8.169], [-8.194, 0.637, 8.169], [-17.929, 0.637, 8.169], [-0.454, 3.131, 8.676], [-10.189, 3.131, 8.676], [-5.322, 4.342, 8.676], [-15.056, 4.342, 8.676], [-2.758, 4.26, 8.822], [-12.492, 4.26, 8.822], [-7.625, 3.213, 8.822], [-17.359, 3.213, 8.822], [-8.529, 1.715, 10.43], [-18.279, 1.769, 10.484], [-3.681, 0.734, 10.458], [-13.397, 0.75, 10.495], [-5.995, 1.832, 10.655], [-15.709, 1.894, 10.596], [-1.126, 0.635, 10.62], [-10.844, 0.604, 10.608], [-3.095, 3.124, 11.12], [-12.811, 3.153, 11.174], [-7.936, 4.306, 11.172], [-17.7, 4.35, 11.171], [-5.399, 4.303, 11.225], [-15.121, 4.296, 11.232], [-0.536, 3.213, 11.234], [-10.245, 3.158, 11.206], [-1.423, 1.782, 12.921], [-11.196, 1.778, 12.891], [-6.267, 0.677, 13.31], [-16.077, 0.755, 12.83], [-8.647, 1.735, 12.921], [-18.331, 2.005, 13.08], [-3.715, 0.551, 13.027], [-13.498, 0.612, 13.148], [-5.716, 3.07, 13.32], [-15.503, 3.182, 13.465], [-0.964, 4.356, 13.446], [-10.531, 4.354, 13.4], [-3.241, 3.037, 13.739], [-12.864, 3.18, 13.871], [-7.994, 4.112, 13.808], [-17.884, 4.474, 13.905], [-9.159, 4.479, 15.988], [-7.575, 6.948, 15.553], [-11.796, 4.474, 15.938], [-10.617, 6.944, 15.395], [-14.368, 4.118, 15.885], [-13.483, 6.654, 15.963], [-16.958, 3.411, 16.042], [-16.065, 5.928, 15.317], [-19.832, 3.854, 16.02], [-18.667, 6.163, 15.86], [-22.739, 4.255, 15.892], [-21.356, 6.566, 15.485], [-25.612, 4.345, 15.78], [-24.187, 6.749, 15.632], [-10.41, 5.163, 18.284], [-9.017, 7.554, 18.035], [-13.197, 5.065, 18.316], [-11.801, 7.6, 18.072], [-15.913, 5.122, 18.038], [-14.683, 7.594, 18.259], [-18.623, 4.89, 18.29], [-17.383, 7.408, 18.376], [-21.391, 5.031, 18.169], [-20.084, 7.399, 18.162], [-24.232, 5.062, 18.16], [-22.812, 7.5, 18.07], [-7.554, 5.117, 18.143], [-25.65, 7.567, 18.069], [-8.978, 4.106, 20.619], [-7.588, 6.597, 20.619], [-11.759, 4.106, 20.619], [-10.369, 6.597, 20.619], [-14.541, 4.106, 20.619], [-13.15, 6.597, 20.619], [-17.322, 4.106, 20.619], [-15.931, 6.597, 20.619], [-20.103, 4.106, 20.619], [-18.712, 6.597, 20.619], [-22.884, 4.106, 20.619], [-21.494, 6.597, 20.619], [-25.666, 4.106, 20.619], [-24.275, 6.597, 20.619], [-10.369, 4.936, 22.932], [-8.978, 7.427, 22.932], [-13.15, 4.936, 22.932], [-11.759, 7.427, 22.932], [-15.931, 4.936, 22.932], [-14.541, 7.427, 22.932], [-18.712, 4.936, 22.932], [-17.322, 7.427, 22.932], [-21.494, 4.936, 22.932], [-20.103, 7.427, 22.932], [-24.275, 4.936, 22.932], [-22.884, 7.427, 22.932], [-7.588, 4.936, 22.932], [-25.666, 7.427, 22.932]]}, "structure_relaxed_by_DFT": {"cell_angstrom": [[0.0, 4.982, 0.0], [-19.469, 0.0, 0.0], [0.0, 0.0, 28.432]], "elements": ["Si", "Si", "Si", "Si", "Ti", "Ti", "Ti", "Ti", "Ti", "Ti", "Ti", "Ti", "Si", "Si", "Si", "Si", "Si", "Si", "Si", "Si", "Ti", "Ti", "Ti", "Ti", "Ti", "Ti", "Ti", "Ti", "Si", "Si", "Si", "Si", "Si", "Si", "Si", "Si", "Ti", "Ti", "Ti", "Ti", "Ti", "Ti", "Ti", "Ti", "Si", "Si", "Si", "Si", "Si", "Si", "Si", "Si", "Ti", "Ti", "Ti", "Ti", "Ti", "Ti", "Ti", "Ti", "Si", "Si", "Si", "Si", "Ti", "Ti", "Ti", "Ti", "Ti", "Ti", "Ti", "Ti", "Ti", "Ti", "Ti", "Ti", "Ti", "Ti", "Ti", "Ti", "Ti", "Ti", "Ti", "Ti", "Ti", "Ti", "Ti", "Ti", "Ti", "Ti", "Ti", "Ti", "Ti", "Ti", "Ti", "Ti", "Ti", "Ti", "Ti", "Ti", "Ti", "Ti", "Ti", "Ti", "Ti", "Ti", "Ti", "Ti", "Ti", "Ti", "Ti", "Ti", "Ti", "Ti", "Ti", "Ti", "Ti", "Ti", "Ti", "Ti"], "positions_angstrom": [[-8.055, 0.749, 5.5], [-17.789, 0.749, 5.5], [-3.188, 1.74, 5.5], [-12.922, 1.74, 5.5], [-5.55, 0.601, 5.908], [-15.284, 0.601, 5.908], [-0.683, 1.888, 5.908], [-10.418, 1.888, 5.908], [-7.527, 3.137, 6.324], [-17.261, 3.137, 6.324], [-2.659, 4.334, 6.324], [-12.394, 4.334, 6.324], [-0.09, 4.316, 6.177], [-9.824, 4.316, 6.177], [-4.957, 3.154, 6.176], [-14.692, 3.154, 6.176], [-1.02, 0.675, 8.049], [-10.755, 0.675, 8.049], [-5.888, 1.815, 8.049], [-15.622, 1.815, 8.049], [-3.328, 1.853, 8.169], [-13.062, 1.853, 8.169], [-8.194, 0.637, 8.169], [-17.929, 0.637, 8.169], [-0.454, 3.131, 8.676], [-10.189, 3.131, 8.676], [-5.322, 4.342, 8.676], [-15.056, 4.342, 8.676], [-2.758, 4.26, 8.822], [-12.492, 4.26, 8.822], [-7.625, 3.213, 8.822], [-17.359, 3.213, 8.822], [-8.546, 1.727, 10.428], [-18.292, 1.778, 10.481], [-3.699, 0.731, 10.464], [-13.412, 0.749, 10.485], [-6.013, 1.838, 10.654], [-15.719, 1.909, 10.597], [-1.14, 0.643, 10.616], [-10.862, 0.603, 10.608], [-3.12, 3.128, 11.112], [-12.851, 3.154, 11.144], [-7.987, 4.31, 11.142], [-17.723, 4.367, 11.147], [-5.432, 4.309, 11.219], [-15.149, 4.313, 11.219], [-0.556, 3.217, 11.231], [-10.278, 3.145, 11.193], [-1.466, 1.766, 12.895], [-11.245, 1.768, 12.868], [-6.296, 0.696, 13.259], [-16.097, 0.774, 12.822], [-8.704, 1.734, 12.933], [-18.371, 2.029, 13.069], [-3.757, 0.522, 13.025], [-13.525, 0.613, 13.124], [-5.732, 3.09, 13.31], [-15.568, 3.203, 13.423], [-0.984, 4.348, 13.44], [-10.569, 4.349, 13.358], [-3.256, 2.999, 13.738], [-12.93, 3.175, 13.831], [-8.019, 4.122, 13.754], [-17.907, 4.521, 13.841], [-9.21, 4.448, 15.928], [-7.595, 6.911, 15.539], [-11.85, 4.475, 15.847], [-10.688, 6.916, 15.383], [-14.469, 4.138, 15.813], [-13.503, 6.664, 15.942], [-17.128, 3.507, 16.004], [-16.137, 6.028, 15.318], [-20.054, 3.877, 16.022], [-18.681, 6.138, 15.821], [-22.903, 4.251, 15.886], [-21.401, 6.456, 15.47], [-25.698, 4.36, 15.738], [-24.258, 6.706, 15.598], [-10.509, 5.199, 18.18], [-9.08, 7.536, 17.957], [-13.234, 5.016, 18.249], [-11.821, 7.65, 18.005], [-15.951, 5.096, 18.036], [-14.737, 7.586, 18.186], [-18.698, 4.877, 18.2], [-17.426, 7.381, 18.309], [-21.527, 5.014, 18.119], [-20.126, 7.313, 18.094], [-24.348, 5.054, 18.139], [-22.848, 7.463, 18.008], [-7.609, 5.12, 18.094], [-25.702, 7.585, 18.0], [-9.022, 4.089, 20.559], [-7.632, 6.58, 20.559], [-11.804, 4.089, 20.559], [-10.413, 6.58, 20.559], [-14.585, 4.089, 20.559], [-13.194, 6.58, 20.559], [-17.366, 4.089, 20.559], [-15.976, 6.58, 20.559], [-20.147, 4.089, 20.559], [-18.757, 6.58, 20.559], [-22.929, 4.089, 20.559], [-21.538, 6.58, 20.559], [-25.71, 4.089, 20.559], [-24.319, 6.58, 20.559], [-10.413, 4.919, 22.872], [-9.022, 7.41, 22.872], [-13.194, 4.919, 22.872], [-11.804, 7.41, 22.872], [-15.976, 4.919, 22.872], [-14.585, 7.41, 22.872], [-18.757, 4.919, 22.872], [-17.366, 7.41, 22.872], [-21.538, 4.919, 22.872], [-20.147, 7.41, 22.872], [-24.319, 4.919, 22.872], [-22.929, 7.41, 22.872], [-7.632, 4.919, 22.872], [-25.71, 7.41, 22.872]]}, "notes_on_the_results": {"warnings": ["The ceramic itself would cleave for less than the work of adhesion, at 3.64 J/m².", "By PET-MAD's energies of known phases, these two would react, by 0.21 eV an atom. This is their contact before any new phase has grown."]}, "run_times": ["search of a film's placings with PET-MAD (120 atoms): 74 s on 16 vCPUs (Intel Xeon).", "r²SCAN+rVV10 relaxation of a slab, 5 runs (56 to 120 atoms): 61 to 701 s each on 16 vCPUs (AMD EPYC, Intel Xeon)."]}